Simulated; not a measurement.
{"formula": "LiInW2O8", "space_group": "C2/c", "property": "band gap", "method": {"name": "HSE06, without phonons or spin–orbit coupling, but for the values that name the coupling", "program": "dft"}, "notes": ["HSE06's band edges were sought on its k-mesh, at points where the ground state's bands lie at or near their edges, and where its own levels pointed to a narrower gap. So a place that symmetry doesn't fix is usually taken from those bands, and is only rough.", "The change that spin–orbit coupling makes to the gap is from HSE06 made self-consistent with it.", "Coordinates of k are in the reciprocal axes of the conventional cell."], "structure": {"cell": {"a": 9.594, "b": 11.665, "c": 4.947, "beta": 90.96}, "sites": [["Li", "4e", 0, 0.1476, 0.25], ["In", "4e", 0, 0.6636, 0.25], ["W", "8f", 0.2421, 0.0899, 0.7474], ["O", "8f", 0.1288, 0.3175, 0.1038], ["O", "8f", 0.121, 0.1882, 0.5994], ["O", "8f", 0.1444, 0.4473, 0.5624], ["O", "8f", 0.1438, 0.0493, 0.0548]], "relaxed_in": "r²SCAN", "starting_structure": "a measured one from the Crystallography Open Database"}, "values": {"band_gap_eV": 4.62, "gap_type": "indirect", "valence_top_at": "near k = (0.51, 0.01, −0.28)", "conduction_bottom_at": "zone-boundary point k = (0, 1, 0)", "least_direct_gap_eV": 4.73, "least_direct_gap_at": "zone-boundary point k = (0, 1, 0)", "band_gap_with_spin_orbit_eV": 4.61, "least_direct_gap_with_spin_orbit_eV": 4.73}, "ground_state": {"method": "r²SCAN", "program": "dft", "energy_above_hull_meV_per_atom": 0, "band_gap_eV": 3.59, "band_gap_with_spin_orbit_eV": 3.57, "magnetic_order": "none"}, "notes_on_the_results": {"on_the_method": {"known_error": "In our tests on 35 oxides of early transition metals to which it gave over 4 eV, HSE06's gap was always wider than the measured one, mostly an edge of absorption, by 1.0 eV on average."}}, "run_times": {"this_property": ["HSE06 single point with band energies, 2 runs (24 atoms): 26 s (16 k-points, bands at 1 k-point) and 38 s (24 k-points, bands at 4 k-points) on 16 vCPUs (AMD EPYC).", "HSE06+SOC single point with band energies (24 atoms, 16 k-points, bands at 1 k-point): 1.9 min on 32 vCPUs (AMD EPYC).", "Together these used 78 vCPU-minutes."]}}